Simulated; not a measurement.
{"formula": "CdZn4Se4S", "space_group": "Imm2", "property": "point defect", "of": {"defect": "F on Se's site", "site": ["Se", "4d", 0, 0.3016, 0.2743]}, "method": {"name": "r²SCAN supercell at one k-point, searched from several starting structures in PBEsol, corrected for its size, and set against HSE06's band edges", "program": "VASP 6.6.1, with our DFT code for the band edges and the permittivity, and pydefect 0.10.1 for the correction", "known_error": "Twenty donors' levels were 0.15 eV from measured ones on average, but the seven deeper than 0.1 eV were 0.4 off and the worst 1.4; formation energies were 0.5 eV off for Schottky and Frenkel pairs, nearly all in halides, and a like calculation of neutral oxygen vacancies was 0.8 eV off."}, "notes": ["Only the nearest neighbours are listed, so longer bonds may be left out.", "The remaining notes are on the crystal's structure and ground state.", "The gap in r²SCAN is typically 20 to 30% too narrow, by our tests."], "values": {"host_band_gap_eV": 2.3, "stable_charges": [1, -1], "transition_levels": [{"charges": "+1/-1", "above_valence_band_eV": 2.03, "below_conduction_band_eV": 0.27}], "formation_energy_with_fermi_level_at_valence_band_top_eV": {"+1": -0.15, "-1": 3.9}, "formation_energy_with_fermi_level_in_mid_gap_eV": 1.0, "growth_for_these_energies": {"favours_the_defect": "most", "chemical_potentials_from_elements_at_0_K_eV": {"F": -3.8, "Se": -1.53}, "in_equilibrium_with": ["the phases into which the crystal would decompose, in its place", "elemental Cd", "solid CdSe from the Materials Project", "solid ZnSe from the Materials Project", "solid ZnF₂ from the Materials Project"]}}, "structure": {"cell": {"a": 4.03, "b": 20.11, "c": 5.722}, "sites": [["Cd", "2a", 0, 0, 0], ["Zn", "4d", 0, 0.203, 0.0213], ["Zn", "4d", 0, 0.4007, 0.0198], ["Se", "4d", 0, 0.105, 0.2758], ["Se", "4d", 0, 0.3016, 0.2743], ["S", "2b", 0, 0.5, 0.2309]], "relaxed_in": "r²SCAN", "starting_structure": "a calculated one from the Materials Project"}, "ground_state": {"method": "r²SCAN", "program": "our DFT code", "energy_above_hull_meV_per_atom": 13, "magnetic_order": "none"}, "notes_on_the_results": {"notes": ["Charges from +1 to −1 were calculated, in a supercell of 50 atoms whose images lie 9.9 Å apart. There, at one mean-value k-point, away from Γ, VASP relaxed 13 defect structures with PBEsol, and then, with r²SCAN, the best at each charge that the defect held. A relaxation stops, often at its first step in the second functional, once it is predicted to gain under 4 meV more in the first or 8 meV in the second, and that gain is counted. One that runs out of steps may have up to 50 meV left. The size correction (after Kumagai and Oba) uses a static permittivity of 9.5. Of two sites it is on the one that is lowest at a charge of +1, by 0.25 eV in PBEsol. Its other charges were started only there, and on another site its levels may differ.", "Aligned by the mean electrostatic potential, HSE06's valence-band top lies 0.34 eV below r²SCAN's, and its conduction-band bottom 0.20 eV above r²SCAN's, whose gap is 1.76 eV with the supercell's settings. Unless it is said below, a deep level stays put while those edges move, so its depth changes by that edge's shift.", "The level (+1/−1) takes more than one electron at once (negative U), and there the charge 0 lies 0.25 eV higher by a hydrogen-like estimate.", "At a charge of +1, it has 2 Zn at 2.02 Å, where Se had 4 Zn at 2.46 Å (of which 2 Zn are now 3.38 to 3.50 Å away), and lies 0.7 Å off the site. At a charge of −1, it has 2 Zn at 2.00 Å, where Se had 4 Zn at 2.46 Å (of which 2 Zn are now 2.96 Å away), and lies 1.2 Å off the site, and 2 Zn atoms have moved 0.7 to 0.8 Å towards the defect's site.", "These energies put the crystal 13 meV per atom above its competing phases of other formulas, which is within the functional's error, so it is taken as level with them, which narrows the chemical potentials' range or fixes them.", "F₂ is taken as no richer than at 1000 K and 1 bar, and all else is at 0 K. With the Fermi level less than 0.15 eV above the valence-band top its energy is below zero, so it would form until it had pushed the Fermi level back."]}, "run_times": {"this_property": ["Our DFT code, r²SCAN single point (10 atoms, 40 k-points): 6 s on 4 vCPUs (AMD EPYC 9R45).", "Our DFT code, HSE06 single point (10 atoms, 48 k-points): 54 s on 16 vCPUs (Intel Xeon).", "Our DFT code, r²SCAN single point with band energies (10 atoms, 100 k-points, bands at 4 k-points): 33 s on 4 vCPUs (Intel Xeon Platinum 8259CL).", "Our DFT code, r²SCAN DFPT Γ-point phonons, permittivity and Born charges with their ground state (10 atoms, 60 k-points, 405-point k-mesh for the density and further k-points of its own for the field's response): 6.5 min on 4 vCPUs (Intel Xeon 6975P-C).", "pydefect, finite-size charge corrections, 12 runs: 2 to 3 s each on 4 vCPUs (AMD EPYC), summing to 33 s.", "Its runs, timed or not, include those on the perfect crystal, and any on an element, but not those behind its hull of competing phases."]}}